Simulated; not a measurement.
{"material": "amorphous Al₂Ca₂O₅ on GaN", "family": "amorphous insulators on GaN and silicon carbide", "design": {"channel": "GaN", "host": "Al", "guest": "Ca", "share": 0.5, "nitrogen": 0}, "what": "one periodic stack of amorphous Al₂Ca₂O₅ and GaN(0001), with two interfaces", "formula": "Al28Ca28Ga120H18N120O79", "method": "Quenched from the melt with the learned potential PET-MAD, and partly relaxed in r²SCAN with the channel's inner planes held. The barriers use this stack's line-up, HSE06 edges for the channel, and dielectric-dependent PBE0 edges for the vibrating glass. The channel is two mirrored halves, whose backs are capped with hydrogen and face each other across a gap.", "check_against_measurements": {"summary": "Barriers for holes were compared with 18 photoemission values from three groups, mostly of simple oxides on GaN. A change of insulator within one group's values was 0.63 eV off, against 1.03 eV for predicting no change, but among the metal oxides alone it was hardly better than predicting no change. Barriers for electrons failed the same check (1.6 eV off, no better than no change), and oxynitrides, the interface's own dipole and the other properties are unchecked.", "properties": {"barrier for holes": {"bar": "missed, with an error in a change of 0.63 eV, where 0.5 was allowed and predicting no change gives 1.03", "least_change_taken_as_resolved": "0.65 eV"}}, "failed": {"barrier for electrons": "an error in a change of 1.63 eV, against a bar of 0.50 and 1.60 for predicting no change"}}, "known_limit": "Against 12 measured cases on GaN and SiC, ten of this method's conduction edges were within about 0.8 eV, as often high as low. MgO's was about 3 eV too low, and that of an oxide of Al and Ti 1.5 eV too high. So a change in the barrier for electrons between insulators was no better than predicting none.", "caveats": ["By our own rule, a cell is partly crystallised if its cations' strongest Bragg peak is over half a perfect crystal's. Glassy ones have 0.15 to 0.4 of it, and some lie between.", "The hybrid's gaps of these glasses can miss those of real films by about 2 eV either way. Silica's is 9.9 eV against a measured 8.9 (Afanas'ev and Stesmans, 2000), and MgO's barriers on GaN are 2.3 eV for holes and 0.1 for electrons, against a measured 1.2 and 2.8 (Supardan and colleagues, 2019)."], "against_photoemission": "This very pair wasn't compared. In the check's Al₂O₃ on GaN, the insulator's conduction edge over the channel's valence edge is 0.13 eV above the median of 3 series of measurements (whose values span 0.8 eV), and the barrier for holes is within 0.1 eV of the median of 2 series of measurements (whose values span 0.8 eV). In the check's Al₀.₆₄Ti₀.₃₆O₁.₆₈ on GaN, the insulator's conduction edge over the channel's valence edge is 1.55 eV above one group's measured value, and the barrier for holes is 0.66 eV above one group's measured value. This design may miss by another amount.", "quench_ps": 13.8, "partly_crystallised": false, "strongest_bragg_peak_of_the_cations": 0.194, "barriers_ev": {"electrons": 2.17, "holes": 1.025}, "r2scan_gap_at_one_k_point_ev": 1.987, "largest_force_left_ev_angstrom": 0.217, "structure_from_learned_potential": {"lattice_angstrom": [[9.567, 5.524, 0.0], [-9.567, 5.524, 0.0], [0.0, 0.0, 48.85]], "sites_fractional": [["Ga", 0.0038, 0.5075, 0.5779], ["Ga", 0.1678, 0.8381, 0.5705], ["Ga", 0.9953, 0.0021, 0.5742], ["Ga", 0.1706, 0.333, 0.5761], ["Ga", 0.3333, 0.6678, 0.5715], ["Ga", 0.3297, 0.1612, 0.5754], ["Ga", 0.5022, 0.5059, 0.5739], ["Ga", 0.6707, 0.8425, 0.5724], ["Ga", 0.5014, 0.0001, 0.57], ["Ga", 0.6706, 0.3324, 0.5768], ["Ga", 0.8322, 0.6669, 0.5754], ["Ga", 0.8349, 0.1708, 0.5726], ["N", 0.1655, 0.6672, 0.5603], ["N", 0.3356, 0.0041, 0.559], ["N", 0.1674, 0.1669, 0.5617], ["N", 0.334, 0.4998, 0.5609], ["N", 0.5003, 0.8317, 0.5597], ["N", 0.5009, 0.3346, 0.5643], ["N", 0.668, 0.6709, 0.561], ["N", 0.8339, 0.0051, 0.5591], ["N", 0.668, 0.1709, 0.5599], ["N", 0.8348, 0.5003, 0.563], ["N", 0.9966, 0.8342, 0.5616], ["N", 0.0063, 0.3411, 0.5634], ["Ga", 0.1655, 0.6655, 0.5207], ["Ga", 0.3335, 0.0012, 0.52], ["Ga", 0.1669, 0.1669, 0.5216], ["Ga", 0.3332, 0.4991, 0.521], ["Ga", 0.5003, 0.8327, 0.52], ["Ga", 0.5004, 0.333, 0.5223], ["Ga", 0.6671, 0.6671, 0.5211], ["Ga", 0.8337, 0.0008, 0.5202], ["Ga", 0.6676, 0.1683, 0.5206], ["Ga", 0.8339, 0.4997, 0.5223], ["Ga", 0.9984, 0.8333, 0.5212], ["Ga", 0.0019, 0.3355, 0.5222], ["N", 0.0, 0.5, 0.5081], ["N", 0.1667, 0.8333, 0.5081], ["N", 0.0, 0.0, 0.5081], ["N", 0.1667, 0.3333, 0.5081], ["N", 0.3333, 0.6667, 0.5081], ["N", 0.3333, 0.1667, 0.5081], ["N", 0.5, 0.5, 0.5081], ["N", 0.6667, 0.8333, 0.5081], ["N", 0.5, 0.0, 0.5081], ["N", 0.6667, 0.3333, 0.5081], ["N", 0.8333, 0.6667, 0.5081], ["N", 0.8333, 0.1667, 0.5081], ["Ga", 0.0, 0.5, 0.468], ["Ga", 0.1667, 0.8333, 0.468], ["Ga", 0.0, 0.0, 0.468], ["Ga", 0.1667, 0.3333, 0.468], ["Ga", 0.3333, 0.6667, 0.468], ["Ga", 0.3333, 0.1667, 0.468], ["Ga", 0.5, 0.5, 0.468], ["Ga", 0.6667, 0.8333, 0.468], ["Ga", 0.5, 0.0, 0.468], ["Ga", 0.6667, 0.3333, 0.468], ["Ga", 0.8333, 0.6667, 0.468], ["Ga", 0.8333, 0.1667, 0.468], ["N", 0.1667, 0.6667, 0.4549], ["N", 0.3333, 1.0, 0.4549], ["N", 0.1667, 0.1667, 0.4549], ["N", 0.3333, 0.5, 0.4549], ["N", 0.5, 0.8333, 0.4549], ["N", 0.5, 0.3333, 0.4549], ["N", 0.6667, 0.6667, 0.4549], ["N", 0.8333, 1.0, 0.4549], ["N", 0.6667, 0.1667, 0.4549], ["N", 0.8333, 0.5, 0.4549], ["N", 0.0, 0.8333, 0.4549], ["N", 1.0, 0.3333, 0.4549], ["Ga", 0.1667, 0.6667, 0.4149], ["Ga", 0.3333, 1.0, 0.4149], ["Ga", 0.1667, 0.1667, 0.4149], ["Ga", 0.3333, 0.5, 0.4149], ["Ga", 0.5, 0.8333, 0.4149], ["Ga", 0.5, 0.3333, 0.4149], ["Ga", 0.6667, 0.6667, 0.4149], ["Ga", 0.8333, 1.0, 0.4149], ["Ga", 0.6667, 0.1667, 0.4149], ["Ga", 0.8333, 0.5, 0.4149], ["Ga", 0.0, 0.8333, 0.4149], ["Ga", 1.0, 0.3333, 0.4149], ["N", 0.0, 0.5, 0.4018], ["N", 0.1667, 0.8333, 0.4018], ["N", 0.0, 0.0, 0.4018], ["N", 0.1667, 0.3333, 0.4018], ["N", 0.3333, 0.6667, 0.4018], ["N", 0.3333, 0.1667, 0.4018], ["N", 0.5, 0.5, 0.4018], ["N", 0.6667, 0.8333, 0.4018], ["N", 0.5, 0.0, 0.4018], ["N", 0.6667, 0.3333, 0.4018], ["N", 0.8333, 0.6667, 0.4018], ["N", 0.8333, 0.1667, 0.4018], ["Ga", 0.0, 0.5, 0.3617], ["Ga", 0.1667, 0.8333, 0.3617], ["Ga", 0.0, 0.0, 0.3617], ["Ga", 0.1667, 0.3333, 0.3617], ["Ga", 0.3333, 0.6667, 0.3617], ["Ga", 0.3333, 0.1667, 0.3617], ["Ga", 0.5, 0.5, 0.3617], ["Ga", 0.6667, 0.8333, 0.3617], ["Ga", 0.5, 0.0, 0.3617], ["Ga", 0.6667, 0.3333, 0.3617], ["Ga", 0.8333, 0.6667, 0.3617], ["Ga", 0.8333, 0.1667, 0.3617], ["N", 0.1667, 0.6667, 0.3486], ["N", 0.3333, 1.0, 0.3486], ["N", 0.1667, 0.1667, 0.3486], ["N", 0.3333, 0.5, 0.3486], ["N", 0.5, 0.8333, 0.3486], ["N", 0.5, 0.3333, 0.3486], ["N", 0.6667, 0.6667, 0.3486], ["N", 0.8333, 1.0, 0.3486], ["N", 0.6667, 0.1667, 0.3486], ["N", 0.8333, 0.5, 0.3486], ["N", 0.0, 0.8333, 0.3486], ["N", 1.0, 0.3333, 0.3486], ["H", 0.3333, 1.0, 0.3277], ["H", 0.1667, 0.1667, 0.3277], ["H", 0.3333, 0.5, 0.3277], ["H", 0.5, 0.8333, 0.3277], ["H", 0.6667, 0.6667, 0.3277], ["H", 0.6667, 0.1667, 0.3277], ["H", 0.8333, 0.5, 0.3277], ["H", 0.0, 0.8333, 0.3277], ["H", 1.0, 0.3333, 0.3277], ["Ga", 0.9998, 0.4965, 0.0013], ["Ga", 0.1718, 0.8348, 0.0], ["Ga", 0.0091, 0.0014, 0.9951], ["Ga", 0.1684, 0.3323, 0.9979], ["Ga", 0.3363, 0.6652, 0.0069], ["Ga", 0.3413, 0.1694, 0.9999], ["Ga", 0.4984, 0.5051, 0.9998], ["Ga", 0.674, 0.8358, 0.9992], ["Ga", 0.5048, 0.0022, 0.0005], ["Ga", 0.6683, 0.346, 0.9995], ["Ga", 0.8462, 0.6695, 0.0003], ["Ga", 0.8344, 0.1653, 0.0011], ["N", 0.1683, 0.6661, 0.0133], ["N", 0.3394, 0.0023, 0.0133], ["N", 0.1727, 0.1687, 0.0111], ["N", 0.3277, 0.4953, 0.0146], ["N", 0.5044, 0.8344, 0.0131], ["N", 0.4993, 0.3386, 0.0135], ["N", 0.6734, 0.669, 0.0122], ["N", 0.8415, 0.001, 0.0123], ["N", 0.6685, 0.1729, 0.0121], ["N", 0.8371, 0.5005, 0.0144], ["N", 0.0091, 0.8399, 0.0131], ["N", 0.003, 0.3296, 0.0134], ["Ga", 0.1651, 0.6667, 0.0539], ["Ga", 0.3338, 0.0006, 0.0532], ["Ga", 0.1667, 0.1663, 0.0519], ["Ga", 0.3322, 0.497, 0.0542], ["Ga", 0.5025, 0.8351, 0.0539], ["Ga", 0.4997, 0.3338, 0.0531], ["Ga", 0.668, 0.667, 0.0525], ["Ga", 0.8358, 0.0, 0.0524], ["Ga", 0.6675, 0.1686, 0.0528], ["Ga", 0.8332, 0.5001, 0.0536], ["Ga", 0.0009, 0.8352, 0.0527], ["Ga", 0.001, 0.3326, 0.0531], ["N", 0.0, 0.5, 0.0663], ["N", 0.1667, 0.8333, 0.0663], ["N", 0.0, 0.0, 0.0663], ["N", 0.1667, 0.3333, 0.0663], ["N", 0.3333, 0.6667, 0.0663], ["N", 0.3333, 0.1667, 0.0663], ["N", 0.5, 0.5, 0.0663], ["N", 0.6667, 0.8333, 0.0663], ["N", 0.5, 0.0, 0.0663], ["N", 0.6667, 0.3333, 0.0663], ["N", 0.8333, 0.6667, 0.0663], ["N", 0.8333, 0.1667, 0.0663], ["Ga", 0.0, 0.5, 0.1063], ["Ga", 0.1667, 0.8333, 0.1063], ["Ga", 0.0, 0.0, 0.1063], ["Ga", 0.1667, 0.3333, 0.1063], ["Ga", 0.3333, 0.6667, 0.1063], ["Ga", 0.3333, 0.1667, 0.1063], ["Ga", 0.5, 0.5, 0.1063], ["Ga", 0.6667, 0.8333, 0.1063], ["Ga", 0.5, 0.0, 0.1063], ["Ga", 0.6667, 0.3333, 0.1063], ["Ga", 0.8333, 0.6667, 0.1063], ["Ga", 0.8333, 0.1667, 0.1063], ["N", 0.1667, 0.6667, 0.1194], ["N", 0.3333, 1.0, 0.1194], ["N", 0.1667, 0.1667, 0.1194], ["N", 0.3333, 0.5, 0.1194], ["N", 0.5, 0.8333, 0.1194], ["N", 0.5, 0.3333, 0.1194], ["N", 0.6667, 0.6667, 0.1194], ["N", 0.8333, 1.0, 0.1194], ["N", 0.6667, 0.1667, 0.1194], ["N", 0.8333, 0.5, 0.1194], ["N", 0.0, 0.8333, 0.1194], ["N", 1.0, 0.3333, 0.1194], ["Ga", 0.1667, 0.6667, 0.1595], ["Ga", 0.3333, 1.0, 0.1595], ["Ga", 0.1667, 0.1667, 0.1595], ["Ga", 0.3333, 0.5, 0.1595], ["Ga", 0.5, 0.8333, 0.1595], ["Ga", 0.5, 0.3333, 0.1595], ["Ga", 0.6667, 0.6667, 0.1595], ["Ga", 0.8333, 1.0, 0.1595], ["Ga", 0.6667, 0.1667, 0.1595], ["Ga", 0.8333, 0.5, 0.1595], ["Ga", 0.0, 0.8333, 0.1595], ["Ga", 1.0, 0.3333, 0.1595], ["N", 0.0, 0.5, 0.1726], ["N", 0.1667, 0.8333, 0.1726], ["N", 0.0, 0.0, 0.1726], ["N", 0.1667, 0.3333, 0.1726], ["N", 0.3333, 0.6667, 0.1726], ["N", 0.3333, 0.1667, 0.1726], ["N", 0.5, 0.5, 0.1726], ["N", 0.6667, 0.8333, 0.1726], ["N", 0.5, 0.0, 0.1726], ["N", 0.6667, 0.3333, 0.1726], ["N", 0.8333, 0.6667, 0.1726], ["N", 0.8333, 0.1667, 0.1726], ["Ga", 0.0, 0.5, 0.2127], ["Ga", 0.1667, 0.8333, 0.2127], ["Ga", 0.0, 0.0, 0.2127], ["Ga", 0.1667, 0.3333, 0.2127], ["Ga", 0.3333, 0.6667, 0.2127], ["Ga", 0.3333, 0.1667, 0.2127], ["Ga", 0.5, 0.5, 0.2127], ["Ga", 0.6667, 0.8333, 0.2127], ["Ga", 0.5, 0.0, 0.2127], ["Ga", 0.6667, 0.3333, 0.2127], ["Ga", 0.8333, 0.6667, 0.2127], ["Ga", 0.8333, 0.1667, 0.2127], ["N", 0.1667, 0.6667, 0.2258], ["N", 0.3333, 1.0, 0.2258], ["N", 0.1667, 0.1667, 0.2258], ["N", 0.3333, 0.5, 0.2258], ["N", 0.5, 0.8333, 0.2258], ["N", 0.5, 0.3333, 0.2258], ["N", 0.6667, 0.6667, 0.2258], ["N", 0.8333, 1.0, 0.2258], ["N", 0.6667, 0.1667, 0.2258], ["N", 0.8333, 0.5, 0.2258], ["N", 0.0, 0.8333, 0.2258], ["N", 1.0, 0.3333, 0.2258], ["H", 0.3333, 1.0, 0.2467], ["H", 0.1667, 0.1667, 0.2467], ["H", 0.3333, 0.5, 0.2467], ["H", 0.5, 0.8333, 0.2467], ["H", 0.6667, 0.6667, 0.2467], ["H", 0.6667, 0.1667, 0.2467], ["H", 0.8333, 0.5, 0.2467], ["H", 0.0, 0.8333, 0.2467], ["H", 1.0, 0.3333, 0.2467], ["O", 0.9503, 0.2677, 0.809], ["O", 0.0131, 0.54, 0.7813], ["O", 0.8578, 0.1979, 0.7195], ["O", 0.6623, 0.9574, 0.7665], ["Al", 0.0958, 0.01, 0.861], ["O", 0.2945, 0.8208, 0.65], ["Ca", 0.5184, 0.8315, 0.6501], ["O", 0.9902, 0.4652, 0.9649], ["O", 0.719, 0.006, 0.817], ["Ca", 0.2623, 0.6552, 0.7915], ["Al", 0.2355, 0.4683, 0.8532], ["Ca", 0.8437, 0.8619, 0.6877], ["O", 0.2823, 0.999, 0.9175], ["O", 0.4899, 0.1042, 0.6488], ["Al", 0.3217, 0.0285, 0.8821], ["Ca", 0.5316, 0.594, 0.6889], ["Al", 0.4928, 0.317, 0.7011], ["Ca", 0.0658, 0.6702, 0.8486], ["Al", 0.6744, 0.0061, 0.9478], ["O", 0.215, 0.3465, 0.6136], ["O", 0.877, 0.6746, 0.964], ["O", 0.6517, 0.4016, 0.9642], ["Al", 0.9991, 0.6638, 0.7007], ["O", 0.2982, 0.4551, 0.7734], ["O", 0.858, 0.7152, 0.8544], ["Al", 0.6719, 0.6959, 0.6241], ["O", 0.7024, 0.0573, 0.652], ["Al", 0.8914, 0.3864, 0.8], ["O", 0.563, 0.6414, 0.9071], ["O", 0.4131, 0.8922, 0.7953], ["Ca", 0.6782, 0.6599, 0.9463], ["O", 0.4367, 0.3595, 0.9207], ["Al", 0.6389, 0.1304, 0.8969], ["O", 0.1326, 0.316, 0.7293], ["O", 0.978, 0.0022, 0.7217], ["O", 0.9665, 0.3497, 0.9174], ["O", 0.8205, 0.4444, 0.8246], ["Ca", 0.9043, 0.138, 0.8484], ["O", 0.8076, 0.1559, 0.6094], ["O", 0.2721, 0.1593, 0.8739], ["O", 0.2677, 0.6691, 0.7403], ["Al", 0.9781, 0.1523, 0.7331], ["Ca", 0.8282, 0.868, 0.758], ["O", 0.1732, 0.8083, 0.7069], ["O", 0.7709, 0.2555, 0.7764], ["Ca", 0.7418, 0.5931, 0.8167], ["O", 0.1215, 0.1104, 0.8306], ["O", 0.5014, 0.991, 0.6074], ["O", 0.4998, 0.6985, 0.799], ["O", 0.9278, 0.6048, 0.7337], ["Al", 0.5652, 0.8837, 0.7986], ["Ca", 0.3991, 0.9835, 0.6884], ["Al", 0.2939, 0.3512, 0.7448], ["O", 0.9716, 0.0214, 0.6102], ["O", 0.3364, 0.465, 0.8811], ["O", 0.4672, 0.5516, 0.9661], ["O", 0.3148, 0.651, 0.6102], ["Al", 0.938, 0.3677, 0.8834], ["Ca", 0.8403, 0.5429, 0.6473], ["O", 0.9376, 0.1063, 0.7681], ["O", 0.1688, 0.8985, 0.8645], ["O", 0.3408, 0.1669, 0.688], ["O", 0.5886, 0.4333, 0.6733], ["Ca", 0.6429, 0.1416, 0.7398], ["Al", 0.8307, 0.0281, 0.6292], ["Al", 0.3536, 0.9914, 0.9492], ["Al", 0.5252, 0.2929, 0.9403], ["Al", 0.2567, 0.8211, 0.7393], ["O", 0.963, 0.0074, 0.8797], ["O", 0.6639, 0.0013, 0.9126], ["Al", 0.1919, 0.7005, 0.6236], ["O", 0.3436, 0.5505, 0.6601], ["O", 0.5038, 0.5441, 0.6129], ["O", 0.1493, 0.3278, 0.9587], ["O", 0.9219, 0.5199, 0.8828], ["O", 0.3151, 0.1214, 0.6132], ["Al", 0.9857, 0.3166, 0.9506], ["O", 0.0261, 0.5565, 0.6157], ["O", 0.6676, 0.743, 0.6573], ["O", 0.8281, 0.1616, 0.9623], ["O", 0.0073, 0.5126, 0.6882], ["O", 0.3182, 0.4001, 0.8276], ["Al", 0.8071, 0.119, 0.7877], ["Al", 0.9878, 0.6765, 0.7667], ["Al", 0.3534, 0.9829, 0.6257], ["O", 0.9192, 0.7144, 0.6768], ["O", 0.2117, 0.8447, 0.9634], ["O", 0.7763, 0.2233, 0.8729], ["Al", 0.496, 0.4757, 0.8911], ["O", 0.7928, 0.6505, 0.6125], ["Ca", 0.8918, 0.2366, 0.6762], ["O", 0.2227, 0.6033, 0.8372], ["Ca", 0.5133, 0.7792, 0.738], ["O", 0.473, 0.8162, 0.6949], ["O", 0.5644, 0.4829, 0.7882], ["Ca", 0.3477, 0.529, 0.9299], ["O", 0.3809, 0.1601, 0.9614], ["O", 0.6225, 0.4609, 0.8711], ["O", 0.613, 0.306, 0.7222], ["O", 0.0628, 0.3546, 0.864], ["O", 0.046, 0.0097, 0.9583], ["O", 0.4359, 0.4182, 0.7218], ["O", 0.3984, 0.9926, 0.7367], ["Ca", 0.0327, 0.8274, 0.9356], ["Ca", 0.1428, 0.1396, 0.6391], ["Ca", 0.6203, 0.2661, 0.8449], ["O", 0.257, 0.1889, 0.7598], ["Ca", 0.6685, 0.5173, 0.7464], ["O", 0.6728, 0.3075, 0.615], ["Al", 0.3345, 0.5138, 0.626], ["O", 0.8576, 0.7032, 0.7793], ["O", 0.6797, 0.8625, 0.9619], ["O", 0.6789, 0.7234, 0.7253], ["Al", 0.4343, 0.5143, 0.7976], ["Ca", 0.7581, 0.8202, 0.8871], ["O", 0.4923, 0.0763, 0.8755], ["O", 0.6285, 0.2462, 0.9209], ["Ca", 0.4892, 0.3027, 0.6384], ["O", 0.9421, 0.0771, 0.6596], ["Al", 0.6426, 0.1345, 0.6269], ["Al", 0.8034, 0.5841, 0.8791], ["Ca", 0.0004, 0.4348, 0.7361], ["Ca", 0.1978, 0.0437, 0.724], ["O", 0.5126, 0.9983, 0.9613], ["Al", 0.3036, 0.234, 0.8393], ["O", 0.2015, 0.847, 0.6072], ["O", 0.4174, 0.1965, 0.8228], ["Ca", 0.2516, 0.6398, 0.6901], ["O", 0.8284, 0.6705, 0.9107], ["O", 0.6872, 0.8544, 0.6106], ["Ca", 0.3453, 0.0498, 0.7857], ["Ca", 0.2006, 0.1725, 0.9287], ["Ca", 0.8451, 0.4798, 0.9349], ["Ca", 0.1305, 0.2392, 0.7933], ["O", 0.1512, 0.8317, 0.7652]]}, "structure_after_r2scan": {"lattice_angstrom": [[9.567, 5.524, 0.0], [-9.567, 5.524, 0.0], [0.0, 0.0, 48.85]], "sites_fractional": [["Ga", 0.0052, 0.507, 0.5771], ["Ga", 0.1675, 0.8376, 0.5707], ["Ga", 0.9955, 0.0021, 0.5757], ["Ga", 0.1694, 0.3307, 0.5767], ["Ga", 0.3342, 0.6672, 0.5715], ["Ga", 0.3271, 0.1588, 0.5759], ["Ga", 0.5003, 0.5043, 0.5743], ["Ga", 0.6709, 0.8406, 0.5737], ["Ga", 0.5003, 0.9992, 0.5708], ["Ga", 0.6715, 0.3307, 0.577], ["Ga", 0.8299, 0.6652, 0.5762], ["Ga", 0.8337, 0.1682, 0.5737], ["N", 0.1668, 0.6675, 0.5602], ["N", 0.3353, 0.0035, 0.5592], ["N", 0.1663, 0.1657, 0.5619], ["N", 0.3327, 0.498, 0.561], ["N", 0.5017, 0.8321, 0.5602], ["N", 0.5007, 0.333, 0.5648], ["N", 0.6666, 0.6691, 0.5614], ["N", 0.8336, 0.0033, 0.5599], ["N", 0.6677, 0.1692, 0.5602], ["N", 0.8348, 0.5, 0.5632], ["N", 0.9953, 0.8332, 0.5622], ["N", 0.0049, 0.3385, 0.5636], ["Ga", 0.1658, 0.6658, 0.5207], ["Ga", 0.3337, 0.0013, 0.5201], ["Ga", 0.1665, 0.1666, 0.5219], ["Ga", 0.3328, 0.4987, 0.5212], ["Ga", 0.5008, 0.8331, 0.5205], ["Ga", 0.5002, 0.3327, 0.5226], ["Ga", 0.667, 0.6672, 0.5214], ["Ga", 0.8336, 0.0005, 0.5208], ["Ga", 0.6676, 0.168, 0.5209], ["Ga", 0.8338, 0.4999, 0.5224], ["Ga", 0.998, 0.8334, 0.5217], ["Ga", 0.0015, 0.3348, 0.5224], ["N", 0.0, 0.5, 0.5081], ["N", 0.1667, 0.8333, 0.5081], ["N", 0.0, 0.0, 0.5081], ["N", 0.1667, 0.3333, 0.5081], ["N", 0.3333, 0.6667, 0.5081], ["N", 0.3333, 0.1667, 0.5081], ["N", 0.5, 0.5, 0.5081], ["N", 0.6667, 0.8333, 0.5081], ["N", 0.5, 0.0, 0.5081], ["N", 0.6667, 0.3333, 0.5081], ["N", 0.8333, 0.6667, 0.5081], ["N", 0.8333, 0.1667, 0.5081], ["Ga", 0.0, 0.5, 0.468], ["Ga", 0.1667, 0.8333, 0.468], ["Ga", 0.0, 0.0, 0.468], ["Ga", 0.1667, 0.3333, 0.468], ["Ga", 0.3333, 0.6667, 0.468], ["Ga", 0.3333, 0.1667, 0.468], ["Ga", 0.5, 0.5, 0.468], ["Ga", 0.6667, 0.8333, 0.468], ["Ga", 0.5, 0.0, 0.468], ["Ga", 0.6667, 0.3333, 0.468], ["Ga", 0.8333, 0.6667, 0.468], ["Ga", 0.8333, 0.1667, 0.468], ["N", 0.1667, 0.6667, 0.4549], ["N", 0.3333, 1.0, 0.4549], ["N", 0.1667, 0.1667, 0.4549], ["N", 0.3333, 0.5, 0.4549], ["N", 0.5, 0.8333, 0.4549], ["N", 0.5, 0.3333, 0.4549], ["N", 0.6667, 0.6667, 0.4549], ["N", 0.8333, 1.0, 0.4549], ["N", 0.6667, 0.1667, 0.4549], ["N", 0.8333, 0.5, 0.4549], ["N", 0.0, 0.8333, 0.4549], ["N", 1.0, 0.3333, 0.4549], ["Ga", 0.1667, 0.6667, 0.4149], ["Ga", 0.3333, 1.0, 0.4149], ["Ga", 0.1667, 0.1667, 0.4149], ["Ga", 0.3333, 0.5, 0.4149], ["Ga", 0.5, 0.8333, 0.4149], ["Ga", 0.5, 0.3333, 0.4149], ["Ga", 0.6667, 0.6667, 0.4149], ["Ga", 0.8333, 1.0, 0.4149], ["Ga", 0.6667, 0.1667, 0.4149], ["Ga", 0.8333, 0.5, 0.4149], ["Ga", 0.0, 0.8333, 0.4149], ["Ga", 1.0, 0.3333, 0.4149], ["N", 0.0, 0.5, 0.4018], ["N", 0.1667, 0.8333, 0.4018], ["N", 0.0, 0.0, 0.4018], ["N", 0.1667, 0.3333, 0.4018], ["N", 0.3333, 0.6667, 0.4018], ["N", 0.3333, 0.1667, 0.4018], ["N", 0.5, 0.5, 0.4018], ["N", 0.6667, 0.8333, 0.4018], ["N", 0.5, 0.0, 0.4018], ["N", 0.6667, 0.3333, 0.4018], ["N", 0.8333, 0.6667, 0.4018], ["N", 0.8333, 0.1667, 0.4018], ["Ga", 0.0, 0.5, 0.3617], ["Ga", 0.1667, 0.8333, 0.3617], ["Ga", 0.0, 0.0, 0.3617], ["Ga", 0.1667, 0.3333, 0.3617], ["Ga", 0.3333, 0.6667, 0.3617], ["Ga", 0.3333, 0.1667, 0.3617], ["Ga", 0.5, 0.5, 0.3617], ["Ga", 0.6667, 0.8333, 0.3617], ["Ga", 0.5, 0.0, 0.3617], ["Ga", 0.6667, 0.3333, 0.3617], ["Ga", 0.8333, 0.6667, 0.3617], ["Ga", 0.8333, 0.1667, 0.3617], ["N", 0.1667, 0.6667, 0.3486], ["N", 0.3333, 1.0, 0.3486], ["N", 0.1667, 0.1667, 0.3486], ["N", 0.3333, 0.5, 0.3486], ["N", 0.5, 0.8333, 0.3486], ["N", 0.5, 0.3333, 0.3486], ["N", 0.6667, 0.6667, 0.3486], ["N", 0.8333, 1.0, 0.3486], ["N", 0.6667, 0.1667, 0.3486], ["N", 0.8333, 0.5, 0.3486], ["N", 0.0, 0.8333, 0.3486], ["N", 1.0, 0.3333, 0.3486], ["H", 0.3333, 1.0, 0.3277], ["H", 0.1667, 0.1667, 0.3277], ["H", 0.3333, 0.5, 0.3277], ["H", 0.5, 0.8333, 0.3277], ["H", 0.6667, 0.6667, 0.3277], ["H", 0.6667, 0.1667, 0.3277], ["H", 0.8333, 0.5, 0.3277], ["H", 0.0, 0.8333, 0.3277], ["H", 1.0, 0.3333, 0.3277], ["Ga", 0.9994, 0.4996, 0.0013], ["Ga", 0.1697, 0.8311, 0.0004], ["Ga", 0.0054, 0.0014, 0.9943], ["Ga", 0.1606, 0.3294, 0.9981], ["Ga", 0.3457, 0.6583, 0.0006], ["Ga", 0.3368, 0.1692, 0.0001], ["Ga", 0.4881, 0.507, 0.0021], ["Ga", 0.6714, 0.838, 0.9977], ["Ga", 0.499, 0.0005, 0.0011], ["Ga", 0.6642, 0.3477, 0.9995], ["Ga", 0.8422, 0.6698, 0.0002], ["Ga", 0.8297, 0.166, 0.0018], ["N", 0.1748, 0.6646, 0.012], ["N", 0.3352, 0.0022, 0.0136], ["N", 0.1676, 0.1667, 0.011], ["N", 0.3178, 0.4874, 0.0162], ["N", 0.5035, 0.8345, 0.0126], ["N", 0.4954, 0.34, 0.0135], ["N", 0.6682, 0.6693, 0.0117], ["N", 0.8383, 0.0012, 0.012], ["N", 0.6633, 0.1735, 0.0123], ["N", 0.8344, 0.5015, 0.0143], ["N", 0.0065, 0.8391, 0.0128], ["N", 0.9977, 0.3299, 0.0135], ["Ga", 0.1681, 0.6664, 0.0526], ["Ga", 0.3333, 0.0003, 0.0533], ["Ga", 0.1659, 0.1665, 0.0517], ["Ga", 0.3305, 0.4977, 0.0547], ["Ga", 0.501, 0.8334, 0.0529], ["Ga", 0.4991, 0.3339, 0.0532], ["Ga", 0.6678, 0.6678, 0.0524], ["Ga", 0.8351, 0.9995, 0.0521], ["Ga", 0.6664, 0.1684, 0.0528], ["Ga", 0.8332, 0.5002, 0.0535], ["Ga", 0.001, 0.8354, 0.0524], ["Ga", 0.0008, 0.333, 0.0531], ["N", 0.0, 0.5, 0.0663], ["N", 0.1667, 0.8333, 0.0663], ["N", 0.0, 0.0, 0.0663], ["N", 0.1667, 0.3333, 0.0663], ["N", 0.3333, 0.6667, 0.0663], ["N", 0.3333, 0.1667, 0.0663], ["N", 0.5, 0.5, 0.0663], ["N", 0.6667, 0.8333, 0.0663], ["N", 0.5, 0.0, 0.0663], ["N", 0.6667, 0.3333, 0.0663], ["N", 0.8333, 0.6667, 0.0663], ["N", 0.8333, 0.1667, 0.0663], ["Ga", 0.0, 0.5, 0.1063], ["Ga", 0.1667, 0.8333, 0.1063], ["Ga", 0.0, 0.0, 0.1063], ["Ga", 0.1667, 0.3333, 0.1063], ["Ga", 0.3333, 0.6667, 0.1063], ["Ga", 0.3333, 0.1667, 0.1063], ["Ga", 0.5, 0.5, 0.1063], ["Ga", 0.6667, 0.8333, 0.1063], ["Ga", 0.5, 0.0, 0.1063], ["Ga", 0.6667, 0.3333, 0.1063], ["Ga", 0.8333, 0.6667, 0.1063], ["Ga", 0.8333, 0.1667, 0.1063], ["N", 0.1667, 0.6667, 0.1194], ["N", 0.3333, 1.0, 0.1194], ["N", 0.1667, 0.1667, 0.1194], ["N", 0.3333, 0.5, 0.1194], ["N", 0.5, 0.8333, 0.1194], ["N", 0.5, 0.3333, 0.1194], ["N", 0.6667, 0.6667, 0.1194], ["N", 0.8333, 1.0, 0.1194], ["N", 0.6667, 0.1667, 0.1194], ["N", 0.8333, 0.5, 0.1194], ["N", 0.0, 0.8333, 0.1194], ["N", 1.0, 0.3333, 0.1194], ["Ga", 0.1667, 0.6667, 0.1595], ["Ga", 0.3333, 1.0, 0.1595], ["Ga", 0.1667, 0.1667, 0.1595], ["Ga", 0.3333, 0.5, 0.1595], ["Ga", 0.5, 0.8333, 0.1595], ["Ga", 0.5, 0.3333, 0.1595], ["Ga", 0.6667, 0.6667, 0.1595], ["Ga", 0.8333, 1.0, 0.1595], ["Ga", 0.6667, 0.1667, 0.1595], ["Ga", 0.8333, 0.5, 0.1595], ["Ga", 0.0, 0.8333, 0.1595], ["Ga", 1.0, 0.3333, 0.1595], ["N", 0.0, 0.5, 0.1726], ["N", 0.1667, 0.8333, 0.1726], ["N", 0.0, 0.0, 0.1726], ["N", 0.1667, 0.3333, 0.1726], ["N", 0.3333, 0.6667, 0.1726], ["N", 0.3333, 0.1667, 0.1726], ["N", 0.5, 0.5, 0.1726], ["N", 0.6667, 0.8333, 0.1726], ["N", 0.5, 0.0, 0.1726], ["N", 0.6667, 0.3333, 0.1726], ["N", 0.8333, 0.6667, 0.1726], ["N", 0.8333, 0.1667, 0.1726], ["Ga", 0.0, 0.5, 0.2127], ["Ga", 0.1667, 0.8333, 0.2127], ["Ga", 0.0, 0.0, 0.2127], ["Ga", 0.1667, 0.3333, 0.2127], ["Ga", 0.3333, 0.6667, 0.2127], ["Ga", 0.3333, 0.1667, 0.2127], ["Ga", 0.5, 0.5, 0.2127], ["Ga", 0.6667, 0.8333, 0.2127], ["Ga", 0.5, 0.0, 0.2127], ["Ga", 0.6667, 0.3333, 0.2127], ["Ga", 0.8333, 0.6667, 0.2127], ["Ga", 0.8333, 0.1667, 0.2127], ["N", 0.1667, 0.6667, 0.2258], ["N", 0.3333, 1.0, 0.2258], ["N", 0.1667, 0.1667, 0.2258], ["N", 0.3333, 0.5, 0.2258], ["N", 0.5, 0.8333, 0.2258], ["N", 0.5, 0.3333, 0.2258], ["N", 0.6667, 0.6667, 0.2258], ["N", 0.8333, 1.0, 0.2258], ["N", 0.6667, 0.1667, 0.2258], ["N", 0.8333, 0.5, 0.2258], ["N", 0.0, 0.8333, 0.2258], ["N", 1.0, 0.3333, 0.2258], ["H", 0.3333, 1.0, 0.2467], ["H", 0.1667, 0.1667, 0.2467], ["H", 0.3333, 0.5, 0.2467], ["H", 0.5, 0.8333, 0.2467], ["H", 0.6667, 0.6667, 0.2467], ["H", 0.6667, 0.1667, 0.2467], ["H", 0.8333, 0.5, 0.2467], ["H", 0.0, 0.8333, 0.2467], ["H", 1.0, 0.3333, 0.2467], ["O", 0.9066, 0.2289, 0.8122], ["O", 0.9697, 0.4918, 0.7818], ["O", 0.8171, 0.167, 0.7242], ["O", 0.6167, 0.9163, 0.771], ["Al", 0.0135, 0.9173, 0.8611], ["O", 0.2862, 0.8175, 0.6508], ["Ca", 0.5085, 0.8246, 0.6538], ["O", 0.9772, 0.4693, 0.9649], ["O", 0.6718, 0.9673, 0.8218], ["Ca", 0.2213, 0.6101, 0.7931], ["Al", 0.2073, 0.4382, 0.8557], ["Ca", 0.8149, 0.8269, 0.6896], ["O", 0.2677, 0.9974, 0.9186], ["O", 0.4841, 0.1048, 0.6502], ["Al", 0.3039, 0.0256, 0.8832], ["Ca", 0.4924, 0.5653, 0.691], ["Al", 0.4254, 0.2732, 0.7016], ["Ca", 0.0711, 0.6673, 0.8507], ["Al", 0.6652, 0.0141, 0.9493], ["O", 0.2116, 0.3434, 0.6141], ["O", 0.8604, 0.6752, 0.9637], ["O", 0.6398, 0.4047, 0.9645], ["Al", 0.956, 0.6199, 0.702], ["O", 0.2533, 0.4111, 0.777], ["O", 0.8858, 0.7359, 0.853], ["Al", 0.6646, 0.6864, 0.6261], ["O", 0.6938, 0.048, 0.6529], ["Al", 0.8476, 0.3474, 0.8024], ["O", 0.5416, 0.655, 0.9107], ["O", 0.3649, 0.845, 0.8], ["Ca", 0.6458, 0.6264, 0.9484], ["O", 0.4482, 0.3912, 0.9238], ["Al", 0.6197, 0.1297, 0.8972], ["O", 0.0888, 0.2696, 0.7325], ["O", 0.9269, 0.9606, 0.7255], ["O", 0.9417, 0.3489, 0.9178], ["O", 0.7774, 0.4117, 0.8259], ["Ca", 0.874, 0.1113, 0.8523], ["O", 0.8016, 0.1471, 0.6103], ["O", 0.2769, 0.1701, 0.8779], ["O", 0.2269, 0.6298, 0.7405], ["Al", 0.9301, 0.1114, 0.7376], ["Ca", 0.7799, 0.8244, 0.7612], ["O", 0.1279, 0.7707, 0.7085], ["O", 0.7068, 0.2048, 0.7836], ["Ca", 0.7023, 0.5625, 0.8199], ["O", 0.0708, 0.0591, 0.8361], ["O", 0.4968, 0.9925, 0.6082], ["O", 0.459, 0.6551, 0.8028], ["O", 0.8836, 0.556, 0.7345], ["Al", 0.5193, 0.8397, 0.8032], ["Ca", 0.3838, 0.9827, 0.6915], ["Al", 0.2491, 0.3076, 0.7483], ["O", 0.9741, 0.0235, 0.6117], ["O", 0.3167, 0.4631, 0.8841], ["O", 0.441, 0.5964, 0.9717], ["O", 0.3182, 0.6521, 0.6099], ["Al", 0.9127, 0.3607, 0.8833], ["Ca", 0.8552, 0.5279, 0.6438], ["O", 0.8899, 0.064, 0.7725], ["O", 0.1548, 0.8861, 0.8676], ["O", 0.2732, 0.1192, 0.6895], ["O", 0.5049, 0.3898, 0.6742], ["Ca", 0.601, 0.1114, 0.7437], ["Al", 0.827, 0.0211, 0.6304], ["Al", 0.3418, 0.9931, 0.9498], ["Al", 0.5112, 0.2936, 0.9408], ["Al", 0.2114, 0.7802, 0.7406], ["O", 0.9537, 0.9817, 0.8881], ["O", 0.661, 0.0131, 0.914], ["Al", 0.1968, 0.7018, 0.6231], ["O", 0.3246, 0.5516, 0.66], ["O", 0.4983, 0.5378, 0.6135], ["O", 0.1374, 0.3355, 0.959], ["O", 0.9041, 0.5199, 0.8824], ["O", 0.311, 0.1196, 0.6137], ["Al", 0.9729, 0.3215, 0.9507], ["O", 0.0324, 0.557, 0.6148], ["O", 0.641, 0.7193, 0.6592], ["O", 0.8185, 0.1664, 0.9631], ["O", 0.9809, 0.4812, 0.6881], ["O", 0.2746, 0.3549, 0.8309], ["Al", 0.758, 0.0757, 0.7922], ["Al", 0.9392, 0.6266, 0.7678], ["Al", 0.3495, 0.9837, 0.627], ["O", 0.8756, 0.6676, 0.6777], ["O", 0.2015, 0.8442, 0.9636], ["O", 0.753, 0.2159, 0.8726], ["Al", 0.4882, 0.498, 0.8922], ["O", 0.7859, 0.6417, 0.6134], ["Ca", 0.8681, 0.2083, 0.6809], ["O", 0.1912, 0.5675, 0.8385], ["Ca", 0.4745, 0.7519, 0.74], ["O", 0.4481, 0.8074, 0.6976], ["O", 0.5233, 0.4415, 0.7915], ["Ca", 0.323, 0.5246, 0.9314], ["O", 0.3769, 0.1615, 0.9624], ["O", 0.6193, 0.5075, 0.8697], ["O", 0.5422, 0.2421, 0.7199], ["O", 0.0355, 0.3267, 0.8674], ["O", 0.0321, 0.0132, 0.9571], ["O", 0.3886, 0.38, 0.7249], ["O", 0.3533, 0.9508, 0.7401], ["Ca", 0.0211, 0.8301, 0.936], ["Ca", 0.1386, 0.1319, 0.6443], ["Ca", 0.5799, 0.2097, 0.8394], ["O", 0.2105, 0.1441, 0.7628], ["Ca", 0.6172, 0.4752, 0.7487], ["O", 0.6782, 0.3068, 0.6156], ["Al", 0.3291, 0.5108, 0.6265], ["O", 0.8091, 0.6544, 0.78], ["O", 0.6825, 0.8692, 0.9597], ["O", 0.6334, 0.6843, 0.728], ["Al", 0.3913, 0.4699, 0.8013], ["Ca", 0.7375, 0.8561, 0.9067], ["O", 0.4714, 0.059, 0.8763], ["O", 0.6097, 0.2441, 0.9209], ["Ca", 0.4905, 0.3083, 0.6351], ["O", 0.9268, 0.0556, 0.6617], ["Al", 0.6378, 0.1296, 0.6283], ["Al", 0.7995, 0.6048, 0.8792], ["Ca", 0.9931, 0.4134, 0.7373], ["Ca", 0.1463, 0.9989, 0.7267], ["O", 0.5013, 0.9961, 0.9617], ["Al", 0.2572, 0.1866, 0.8428], ["O", 0.2024, 0.8468, 0.6072], ["O", 0.3632, 0.1443, 0.8241], ["Ca", 0.2261, 0.6361, 0.6888], ["O", 0.8125, 0.6749, 0.9118], ["O", 0.6886, 0.8478, 0.6121], ["Ca", 0.2961, 0.9999, 0.7877], ["Ca", 0.1546, 0.1539, 0.9181], ["Ca", 0.8324, 0.4824, 0.9343], ["Ca", 0.0861, 0.1921, 0.7972], ["O", 0.1033, 0.7819, 0.767]]}, "definitions": "The barrier for holes is the channel's valence edge less the insulator's, and that for electrons is the insulator's conduction edge less the channel's. By our own rule, the glass's valence edge passes over one filled level for every 20 anions, which in oxides usually puts it 0.2 to 0.7 eV under the highest, and with nitrogen can put it further. Its conduction edge passes over up to as many empty levels that are spread over fewer than ten atoms.", "run_times": ["r²SCAN and HSE06 on the channel's crystal (4 atoms): 11 s on 16 vCPUs (Intel Xeon).", "melt, quench and vibrations of the glass with PET-MAD, 6 runs (117 atoms): 2,950 to 3,845 s each on 4 vCPUs (AMD EPYC).", "r²SCAN relaxation of the glass in the DFT code, 6 runs (117 atoms): 93 to 807 s each on 16 vCPUs (AMD EPYC, Intel Xeon).", "levels of the glass in the DFT code, once with HSE06 and twice with dielectric-dependent PBE0, 6 runs (117 atoms): 237 to 385 s each on 16 vCPUs (AMD EPYC, Intel Xeon).", "melt and quench of the insulator on the channel with PET-MAD, 10 runs (303 atoms): 1,383 to 2,163 s each on 16 vCPUs (AMD EPYC, Intel Xeon).", "r²SCAN relaxation of the stack in the DFT code, 10 runs (393 atoms): 383 to 1,047 s each on 16 vCPUs (AMD EPYC, Intel Xeon)."]}